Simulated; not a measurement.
{"formula": "CaZn2", "space_group": "Imma", "property": "the elastic constants, and the bulk, shear and Young's moduli, in a hybrid", "method": {"name": "small strains in a hybrid, starting from the crystal as relaxed in r²SCAN0", "program": "dft", "run_in": "r²SCAN0", "as_run": ["The DFT code strained the relaxed crystal in r²SCAN0. Its stresses are corrected for a coarse k-mesh by runs of r²SCAN. r²SCAN has next to no gap there, so a second coarse mesh checks that correction. With unscreened exchange a metal's shear constants may be further off."], "in_general": "The crystal is strained slightly along each independent direction, in the hybrid that relaxed it and its own magnetic order. Each cell's atoms are relaxed on a coarse k-mesh, and r²SCAN's change of stress on a fine one corrects for that, except in a magnetic or correlated insulator, or where a strain nearly closes r²SCAN's gap. The moduli are Hill's means at 0 K. The DFT code relaxes the crystal and each strained cell's atoms, and gives the stresses. Our own scripts combine them and fit the constants.", "caveats": ["Those differ slightly, which adds to the error of any difference between the runs, and can by itself fail a check."]}, "notes": ["The DFT code strained the relaxed crystal in r²SCAN0. Its stresses are corrected for a coarse k-mesh by runs of r²SCAN. r²SCAN has next to no gap there, so a second coarse mesh checks that correction. With unscreened exchange a metal's shear constants may be further off."], "structure": {"cell": {"a": 4.594, "b": 7.367, "c": 7.518}, "sites": [["Ca", "4e", 0, 0.25, 0.0515], ["Zn", "8h", 0, 0.0631, 0.6639]], "relaxed_in": "r²SCAN0", "starting_structure": "a calculated one from the Materials Project"}, "values": {"bulk_modulus_in_GPa": 47, "shear_modulus_in_GPa": 28, "Young's_modulus_in_GPa": 69}, "notes_on_the_results": {"notes": ["Elastic constants in GPa (atoms relaxed under strains of about 2%, x along a and y in the plane of a and b): C₁₁ = 118, C₁₂ = 10.3, C₁₃ = 31.2, C₂₂ = 93.6, C₂₃ = 30.3, C₃₃ = 72.3, C₄₄ = 21.4, C₅₅ = 33.1, C₆₆ = 20.4.", "A polycrystal, by Hill's mean: bulk modulus 47.2 GPa, shear modulus 27.6 GPa, Young's modulus 69.3 GPa, Poisson's ratio 0.26.", "With 192 k-points on the coarse mesh in place of 144, the bulk and shear moduli are 46.9 and 26.9 GPa, and single strains' stiffnesses move by up to 10%.", "Held at r²SCAN0's lattice and not its own, and with its atoms relaxed, r²SCAN gives a bulk modulus of 44.3 GPa and a shear modulus of 25.2 GPa."], "on_the_method": {"caveats": ["With 192 k-points on the coarse mesh in place of 144, the bulk and shear moduli are 46.9 and 26.9 GPa, and single strains' stiffnesses move by up to 10%."]}}, "run_times": {"this_calculation": ["r²SCAN relaxation in a fixed cell for the elastic constants, 7 runs (6 atoms, 15×15×15 k-mesh): from 66 s to 3.0 min (both of those: 4 steps) on 16 vCPUs, summing to 15 min.", "r²SCAN0 relaxation in a fixed cell for the elastic constants, 6 runs (6 atoms, 144 k-points): from 3.1 min (3 steps) to 13 min (4 steps) on 16 vCPUs, summing to 37 min.", "r²SCAN single point for the elastic constants, 12 runs (6 atoms): from 5 s (144 k-points) to 8 s (192 k-points) on 4 vCPUs (AMD EPYC), summing to 77 s.", "r²SCAN single point for the elastic constants, 6 runs (6 atoms, 15×15×15 k-mesh): 18 to 30 s each on 16 vCPUs, summing to 2.6 min.", "r²SCAN0 single point for the elastic constants, 6 runs (6 atoms, 192 k-points): 64 s to 2.1 min each on 16 vCPUs, summing to 9.1 min.", "Together these used 17 vCPU-hours."]}}